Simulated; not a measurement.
{"formula": "KEuGeS4", "space_group": "P2_1", "property": "relaxed structure and ground state", "method": {"name": "vdW-DF3-opt2", "program": "VASP 6.6.1", "in_general": "The crystal is relaxed with density functional theory in VASP, a plane-wave PAW code, using vdW-DF3-opt2, a nonlocal van der Waals functional, with spin. DFT starts from a learned potential's guess (PET-MAD or PET-OMat) where that lies near the starting structure, and from the starting structure too where the guess goes far. A few collinear magnetic orders are tried wherever a moment survives, and the relaxation keeps the starting symmetry unless such an order lowers it. All this is at 0 K, for perfectly ordered crystals, without zero-point energy, spin–orbit coupling or a Hubbard U. VASP gives the energies, forces and stresses, and our own optimiser moves the atoms and the cell, with the stress corrected for the finite cutoff.", "caveats": ["The ground state's runs didn't search the filling of the open d or f shell, so a state of lower energy, perhaps with a gap, may have been missed."]}, "notes": ["Eu's 4f electrons are in the valence. Functionals often place such levels poorly, and we haven't tested vdW-DF3-opt2 on them."], "caution": "Some of these results are doubtful; see the notes after them.", "structure": {"cell": {"a": 6.657, "b": 6.438, "c": 8.609, "beta": 107.89}, "sites": [["K", "2a", 0.2314, 0, 0.4365], ["Eu", "2a", 0.2666, 0.9771, 0.9433], ["Ge", "2a", 0.2765, 0.5104, 0.1851], ["S", "2a", 0.0791, 0.5523, 0.9262], ["S", "2a", 0.0818, 0.5139, 0.3496], ["S", "2a", 0.4747, 0.2576, 0.7682], ["S", "2a", 0.491, 0.2353, 0.2204]], "relaxed_in": "vdW-DF3-opt2", "starting_structure": "a measured one from the Crystallography Open Database", "before_relaxation": {"space_group": "P2_1", "cell": {"a": 6.51, "b": 6.649, "c": 8.603, "beta": 107.8}, "sites": [["K", "2a", 0.2329, 0, 0.4361], ["Eu", "2a", 0.2698, 0.9822, 0.9475], ["Ge", "2a", 0.2792, 0.5165, 0.1792], ["S", "2a", 0.0729, 0.5746, 0.927], ["S", "2a", 0.0792, 0.5187, 0.3411], ["S", "2a", 0.4741, 0.2554, 0.7753], ["S", "2a", 0.4843, 0.2459, 0.2084]]}}, "values": {"volume_Å3_per_atom": 25.08, "density_g_per_cm3": 3.71, "formation_energy_eV_per_atom": -1.191, "band_gap_eV": 0.0, "magnetic_order": "ferromagnetic", "net_spin_moment_μB_per_formula_unit": 6.13, "largest_atomic_spin_moment_μB": 6.4}, "measured": ["Measured at 167 K: a = 6.510 Å, b = 6.649 Å, c = 8.603 Å and β = 107.80° (Evenson and Dorhout, Inorganic Chemistry, 2001; COD 4319635). The relaxed volume is 1.0% smaller. In the measured cell, the relaxed fractional coordinates put every atom within 0.12 Å of its measured place."], "notes_on_the_results": {"notes": ["Relaxed KEuGeS₄: space group P2_1, 14 atoms in the primitive cell, 25.08 Å³ per atom, 3.71 g/cm³", "Neighbours: K has 8 S at 3.18 to 3.47 Å. Eu has 7 S at 2.86 to 2.99 Å [1 more S at 3.90 Å]. Ge has 4 S (1 at 2.19, 1 at 2.23 and 2 at 2.24 Å) [GeS₄ tetrahedron, angles 98 to 115°]. S1 has 1 Ge at 2.23 Å, 2 Eu at 2.90 and 2.99 Å and 1 K at 3.19 Å. S2 has 1 Ge at 2.19 Å, 1 Eu at 2.86 Å and 3 K (1 at 3.18, 1 at 3.30 and 1 at 3.47 Å). S3 and S4 have 1 Ge at 2.24 Å, 2 Eu at 2.90 to 2.96 Å and 2 K at 3.27 to 3.42 Å. The shortest Eu–Ge distance is 3.45 Å and K–Ge 3.85 Å.", "Formation energy: −1.191 eV per atom, from bcc K (space group Im-3m), bcc Eu (space group Im-3m, antiferromagnetic in vdW-DF3-opt2), Ge (space group Fd-3m) and orthorhombic S₈ (space group Fddd).", "Magnetism: undecided, since the lowest states are too close to rank with confidence. One has opposed spins and no net moment, and the results here are for another, which is ferromagnetic, with a net moment of 6.13 μB per formula unit (μ₀M = 0.407 T). The moments within atomic spheres, whose radii are about 0.4 of each atom's shortest bond and so grow with it, are Eu 6.40, S1 −0.05, S2 −0.04, S3 −0.09, S4 −0.09 μB.", "This is the lowest state found from ten collinear starts (one more did not converge). On the structure relaxed from parallel spins, rougher runs with fewer k-points give the states these energies in meV per Eu, by the share of Eu–Eu pairs that are opposed: parallel, 0; none at 4.37 Å, none at 5.10 Å and all at 8.04 Å, +2.7; none at 4.37 Å, all at 5.10 Å and none at 8.04 Å, +8.6; half at 4.37 Å, half at 5.10 Å and half at 8.04 Å, +10.2; all at 4.37 Å, all at 5.10 Å and none at 8.04 Å, +14.6. With the full k-points, and relaxed only where that promised a gain, the best other state lies 2.6 meV per Eu higher. The list leaves out further states, from +10.5 up.", "Band gap (vdW-DF3-opt2): none, so it is a metal. The density of states at the Fermi level, averaged over about 0.1 eV, is 1.05 per eV per atom. Its spin polarisation is 87%, in favour of the majority spin. It isn't a half-metal: the minority spin has a gap of 2.19 eV, but the Fermi level lies 0.14 eV below it."]}, "run_times": {"this_calculation": ["VASP, vdW-DF3-opt2 single point, 7 runs (14 atoms, spin-polarised): from 2.7 min (72 k-points, light settings) to 8.4 min (120 k-points) on 16 vCPUs (AMD EPYC), summing to 30 min.", "VASP, vdW-DF3-opt2 single point, 9 runs (28 atoms, spin-polarised): from 5.3 min (40 k-points, light settings) to 18 min (60 k-points) on 32 vCPUs, summing to 86 min.", "The learned potential PET-OMat, finite-difference Hessian to precondition DFT's relaxation (14 atoms): 8 s on 4 vCPUs (AMD EPYC).", "VASP, vdW-DF3-opt2 relaxation (14 atoms, 60 k-points, spin-polarised, 10 steps): 1.8 h on 16 vCPUs (AMD EPYC).", "VASP, vdW-DF3-opt2 single point, unfinished (56 atoms, 24 k-points, spin-polarised, light settings): 10 h on 32 vCPUs (AMD EPYC).", "VASP, vdW-DF3-opt2 single point with band energies (14 atoms, 120 k-points, bands at 179 k-points, spin-polarised): 31 min on 16 vCPUs (AMD EPYC).", "Together these used 411 vCPU-hours."]}}